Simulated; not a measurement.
{"material": "amorphous SiO₂/largely crystalline HfO₂ with an oxide layer of 75% W and 25% Y", "family": "dipole layers between amorphous silica and largely crystalline hafnia", "design": {"dopant": "Y", "codopant": "W", "share": 75}, "added_cations_1e14_per_cm2": {"W": 5.44, "Y": 1.81}, "method": "Learned potentials made this structure. NEP89 quenched the two films, and PET-MAD relaxed them, and then, with every mass set to 25 u, melted the middle of the stack at 5000 K, held it at 3200 K for 4.5 ps, cooled it to 1400 K in 9 ps and then to 100 K, and relaxed it. r²SCAN at 500 eV (PAW, Γ point, dipole correction) then relaxed it for up to 12 steps, towards 0.12 eV/Å. Atoms tagged 0 stayed where the potentials put them, and those tagged 2 moved as one body. The undoped stacks' and crystalline oxides' values were calculated beforehand in the DFT code, with the same PAW files. A threshold shift is the vacuum step of a blank, which is the same stack with a layer of HfO₂, less this stack's.", "check_against_measurements": "This method missed its check: for six elements, differences between mean shifts were 0.32 V off, where 0.25 was allowed and predicting no change gives 0.44. That supports a large change's direction, and not its size. The other quantities are unchecked. No measured shift was compared for W. Measured with Y alone, in other stacks: −0.14 V for 0.1 nm of its oxide, and −0.22 V for 0.7 nm (Zheng et al., IEEE Transactions on Electron Devices, 2022).", "limits": "There is no silicon channel, gate metal or fixed charge, and the layer was put at the interface by hand. The potentials have no explicit long-range electrostatics. PET-MAD's energies favour large dipoles more than r²SCAN's do, so it probably exaggerates differences between layers. The slab's free faces can set its gap. The melt's height is fixed by an assumed volume for each oxide, which the added thickness mostly repeats.", "note": "This is one small glass. Its step scatters from glass to glass by 0.6 to 1.2 V, depending on the layer, so only the mean of many is a prediction. A state's shares are as the DFT code divides it among the atoms, and another division would give other shares.", "zero_of_the_shifts": "The blank only adds HfO₂ to HfO₂, which should shift nothing, yet its vacuum step lies 0.26 ± 0.05 V from that of the stack with no layer, for an unknown cause. So the zero of these shifts is unsure by about that much, and those from the blank were mostly more negative than the measured ones. This layer's mean shift is negative from the blank and positive from the stack with no layer, so the calculation doesn't show which way it moves a threshold.", "threshold_shift_of_all_cells_V": {"mean": -0.235, "standard_error": 0.076, "cells": 127, "mean_from_the_stack_with_no_layer": 0.027}, "r2SCAN": {"vacuum_step_hafnia_less_silica_eV": -0.421, "slab_gap_eV": 1.935, "highest_filled_state_shares": {"Si": 0.0, "O": 0.94, "Hf": 0.05, "W": 0.01, "Y": 0.0}, "lowest_empty_state_shares": {"Si": 0.03, "O": 0.37, "Hf": 0.0, "W": 0.6, "Y": 0.0}, "threshold_shift_V": -1.553, "largest_force_left_eV_per_angstrom": 0.116, "dopants": {"W": {"effective_coordination_number": 4.2, "oxygen_bond_angstrom": 1.809, "share_of_its_oxygens_on_Si": 0.17, "share_of_its_oxygens_on_Hf": 0.42}, "Y": {"effective_coordination_number": 5.49, "oxygen_bond_angstrom": 2.242, "share_of_its_oxygens_on_Si": 0.36, "share_of_its_oxygens_on_Hf": 0.18}}, "Si_O_Si_bridges": 44, "oxygens_on_one_Si": 8, "O_O_bonds": 0}, "structure_from_the_learned_potentials": {"cell_angstrom": [10.5, 10.5, 30.0], "elements": "Si Si O O O Si O Si Si O O Si O O Si O O O O O O Si O O Si Si Si Si O O O Si O O O O Si O Si O O O O O Si O O O Si O O Si O Si O O Si O O O Si O Si O O O O O Si O Si O O O O Hf O Hf O Hf O O Hf O Hf Hf O O Hf O O O Hf O Hf O Hf O O O Hf O Hf O Hf Hf O Hf O O O O O O O O O O O O Hf O O O O Hf Hf O O Hf O O O Hf Hf Hf O Hf O O Hf O O O W O W O O W O W O O O Y O O O Y W O O O W O O O O O O O O", "tags": "01101100010001111011011010111101100111011111110010010011101000001100010021211111222212222112121221111122111221211121212122121212122221222111221111111111111111111111111111111", "positions_angstrom": [[5.265, 9.789, 6.09], [7.592, 5.733, 9.088], [0.444, 3.811, 13.674], [4.364, 3.748, 6.495], [8.625, 5.294, 10.254], [1.332, 4.515, 12.58], [2.082, 4.79, 7.146], [4.171, 7.804, 8.103], [0.012, 1.104, 6.817], [4.537, 9.948, 11.282], [4.382, 6.175, 7.823], [0.307, 8.926, 5.825], [2.952, 1.602, 7.3], [7.733, 3.607, 13.044], [9.85, 8.388, 11.1], [5.143, 4.253, 12.978], [9.385, 6.86, 15.05], [5.263, 8.869, 7.468], [9.399, 2.939, 10.895], [8.214, 1.168, 12.46], [6.665, 4.502, 8.616], [4.035, 8.443, 11.203], [1.773, 2.933, 9.033], [0.81, 10.486, 5.929], [9.305, 0.114, 13.028], [8.231, 9.89, 6.062], [1.516, 7.465, 12.492], [9.459, 7.914, 13.893], [2.703, 3.772, 12.188], [2.437, 0.534, 12.551], [0.596, 0.721, 8.315], [8.044, 2.609, 11.759], [1.436, 2.468, 16.551], [3.448, 6.298, 5.454], [4.139, 8.991, 5.164], [7.023, 8.981, 11.892], [3.48, 0.706, 11.384], [6.879, 2.714, 10.631], [2.056, 1.378, 8.633], [2.826, 8.335, 12.253], [9.196, 8.273, 9.658], [9.902, 9.889, 11.663], [6.752, 6.884, 9.93], [1.805, 6.014, 13.063], [9.936, 4.319, 10.209], [4.448, 1.977, 11.635], [1.498, 8.148, 5.034], [10.365, 4.466, 8.622], [6.562, 4.578, 13.672], [6.758, 9.815, 5.404], [2.825, 8.132, 7.245], [5.884, 3.399, 9.548], [8.307, 6.558, 7.915], [2.994, 7.885, 5.637], [3.866, 7.993, 9.669], [2.798, 0.688, 9.873], [4.238, 3.562, 11.832], [8.932, 0.849, 6.454], [0.759, 7.612, 11.062], [9.318, 9.075, 5.136], [3.603, 5.219, 6.715], [0.397, 2.699, 6.706], [4.455, 2.186, 7.102], [5.073, 0.924, 6.264], [4.729, 4.181, 10.388], [0.6, 4.838, 11.16], [5.297, 2.321, 8.5], [10.45, 8.149, 7.244], [1.056, 3.74, 7.815], [9.019, 7.452, 12.264], [9.045, 8.014, 8.073], [8.076, 9.159, 7.495], [2.053, 5.65, 24.906], [3.493, 0.752, 15.425], [9.049, 5.65, 24.902], [9.129, 8.723, 19.32], [5.615, 4.337, 21.283], [3.767, 5.431, 20.779], [10.342, 7.678, 18.041], [7.32, 0.638, 20.856], [9.042, 2.84, 24.962], [2.048, 0.399, 24.912], [0.3, 1.691, 24.54], [0.304, 0.438, 22.956], [9.196, 3.254, 18.747], [9.056, 9.528, 23.442], [9.054, 0.401, 24.914], [0.299, 3.164, 23.154], [3.801, 6.939, 24.538], [8.76, 9.37, 13.981], [4.162, 4.496, 19.118], [5.551, 8.089, 24.965], [7.221, 5.658, 20.831], [5.546, 0.399, 24.898], [9.827, 6.072, 16.978], [7.309, 0.432, 22.956], [2.052, 4.277, 23.435], [1.135, 10.316, 16.641], [1.994, 4.518, 21.348], [6.491, 4.954, 15.239], [5.648, 3.235, 19.167], [5.648, 9.759, 21.339], [9.046, 4.275, 23.436], [7.287, 5.686, 22.956], [0.409, 5.716, 20.765], [3.632, 0.477, 20.765], [7.351, 2.019, 18.263], [5.544, 4.279, 23.439], [2.053, 2.841, 24.963], [9.652, 1.505, 17.503], [2.051, 8.092, 24.964], [0.517, 2.348, 19.268], [1.989, 9.624, 21.285], [5.419, 1.641, 20.363], [7.306, 8.41, 23.153], [8.875, 1.94, 20.566], [5.546, 5.647, 24.917], [9.019, 9.894, 21.227], [3.789, 0.43, 22.951], [9.061, 4.863, 21.332], [5.552, 9.521, 23.435], [5.544, 2.84, 24.963], [2.316, 6.713, 20.195], [3.802, 8.406, 23.145], [0.008, 7.682, 20.522], [3.796, 1.69, 24.532], [1.769, 8.509, 19.568], [3.798, 3.154, 23.138], [5.33, 6.827, 20.712], [7.3, 6.939, 24.54], [0.304, 8.41, 23.143], [0.306, 5.687, 22.951], [7.294, 3.16, 23.144], [0.285, 0.957, 20.874], [0.304, 6.943, 24.534], [2.053, 9.527, 23.437], [3.805, 5.683, 22.954], [5.692, 8.463, 19.648], [7.808, 6.343, 17.169], [8.677, 9.52, 17.271], [7.297, 1.693, 24.534], [9.056, 8.089, 24.966], [2.629, 7.868, 17.744], [7.246, 9.918, 19.258], [4.989, 1.488, 16.005], [7.354, 4.343, 19.28], [7.977, 0.636, 17.079], [10.446, 0.82, 13.924], [2.785, 8.17, 15.011], [1.246, 1.197, 17.78], [8.194, 1.27, 15.457], [6.825, 7.303, 11.726], [3.811, 9.228, 19.586], [2.125, 1.645, 21.18], [7.036, 6.054, 13.04], [1.845, 10.21, 14.403], [5.746, 2.262, 14.677], [10.219, 5.078, 18.958], [0.576, 8.276, 13.584], [10.065, 2.681, 15.235], [2.75, 6.945, 16.267], [5.592, 7.578, 17.792], [5.013, 7.298, 11.871], [9.343, 4.048, 16.815], [6.226, 6.6, 16.348], [7.698, 7.405, 19.921], [2.787, 0.958, 18.67], [1.302, 5.901, 16.203], [6.419, 7.805, 15.172], [4.828, 2.675, 17.335], [6.104, 0.189, 16.673], [4.284, 5.992, 16.186], [0.353, 10.165, 19.255]]}, "structure_after_r2SCAN": {"cell_angstrom": [10.5, 10.5, 30.0], "elements": "Si Si O O O Si O Si Si O O Si O O Si O O O O O O Si O O Si Si Si Si O O O Si O O O O Si O Si O O O O O Si O O O Si O O Si O Si O O Si O O O Si O Si O O O O O Si O Si O O O O Hf O Hf O Hf O O Hf O Hf Hf O O Hf O O O Hf O Hf O Hf O O O Hf O Hf O Hf Hf O Hf O O O O O O O O O O O O Hf O O O O Hf Hf O O Hf O O O Hf Hf Hf O Hf O O Hf O O O W O W O O W O W O O O Y O O O Y W O O O W O O O O O O O O", "tags": "01101100010001111011011010111101100111011111110010010011101000001100010021211111222212222112121221111122111221211121212122121212122221222111221111111111111111111111111111111", "positions_angstrom": [[5.265, 9.789, 6.09], [7.583, 5.734, 9.078], [0.428, 3.919, 13.584], [4.364, 3.748, 6.495], [8.624, 5.327, 10.248], [1.366, 4.59, 12.525], [2.082, 4.79, 7.146], [4.171, 7.804, 8.103], [0.012, 1.104, 6.817], [4.623, 10.019, 11.236], [4.382, 6.175, 7.823], [0.307, 8.926, 5.825], [2.952, 1.602, 7.3], [7.822, 3.591, 12.979], [9.93, 8.437, 11.04], [5.215, 4.304, 12.908], [9.481, 6.866, 14.885], [5.263, 8.869, 7.468], [9.428, 2.955, 10.835], [8.218, 1.148, 12.34], [6.665, 4.502, 8.616], [4.132, 8.513, 11.188], [1.776, 2.932, 9.028], [0.81, 10.486, 5.929], [9.342, 0.149, 12.927], [8.231, 9.89, 6.062], [1.589, 7.533, 12.41], [9.527, 7.964, 13.787], [2.737, 3.822, 12.178], [2.481, 0.594, 12.484], [0.596, 0.721, 8.315], [8.074, 2.604, 11.687], [1.402, 2.519, 16.266], [3.448, 6.298, 5.454], [4.139, 8.991, 5.164], [7.149, 9.068, 11.682], [3.532, 0.749, 11.335], [6.895, 2.731, 10.588], [2.056, 1.378, 8.633], [2.888, 8.407, 12.178], [9.21, 8.28, 9.638], [9.974, 9.942, 11.567], [6.713, 6.901, 9.86], [1.878, 6.084, 12.978], [9.944, 4.357, 10.2], [4.478, 2.038, 11.558], [1.498, 8.148, 5.034], [10.365, 4.466, 8.622], [6.665, 4.607, 13.554], [6.758, 9.815, 5.404], [2.825, 8.132, 7.245], [5.876, 3.41, 9.537], [8.307, 6.558, 7.915], [2.994, 7.885, 5.637], [3.93, 8.006, 9.672], [2.836, 0.68, 9.834], [4.264, 3.614, 11.802], [8.932, 0.849, 6.454], [0.834, 7.661, 10.974], [9.318, 9.075, 5.136], [3.603, 5.219, 6.715], [0.397, 2.699, 6.706], [4.455, 2.186, 7.102], [5.073, 0.924, 6.264], [4.732, 4.23, 10.348], [0.634, 4.897, 11.1], [5.297, 2.321, 8.5], [10.45, 8.149, 7.244], [1.056, 3.74, 7.815], [9.085, 7.502, 12.179], [9.045, 8.014, 8.073], [8.076, 9.159, 7.495], [2.05, 5.744, 24.585], [3.516, 0.823, 15.283], [9.046, 5.743, 24.582], [9.16, 8.818, 19.078], [5.612, 4.448, 20.956], [3.752, 5.55, 20.466], [10.549, 7.801, 17.825], [7.312, 0.774, 20.526], [9.039, 2.934, 24.641], [2.045, 0.493, 24.591], [0.297, 1.785, 24.219], [0.301, 0.531, 22.635], [9.197, 3.359, 18.55], [9.052, 9.622, 23.122], [9.051, 0.494, 24.593], [0.296, 3.258, 22.833], [3.798, 7.033, 24.217], [8.813, 9.409, 13.878], [4.13, 4.608, 18.806], [5.547, 8.183, 24.644], [7.219, 5.78, 20.518], [5.543, 0.493, 24.578], [9.973, 6.136, 16.812], [7.306, 0.526, 22.635], [2.049, 4.371, 23.114], [1.203, 10.339, 16.512], [1.997, 4.622, 21.031], [6.677, 4.975, 15.116], [5.634, 3.368, 18.91], [5.675, 9.855, 21.004], [9.043, 4.368, 23.115], [7.284, 5.78, 22.635], [0.428, 5.852, 20.503], [3.624, 0.59, 20.456], [7.378, 2.065, 18.148], [5.541, 4.373, 23.118], [2.05, 2.935, 24.642], [9.648, 1.585, 17.3], [2.048, 8.185, 24.643], [0.546, 2.476, 19.009], [1.992, 9.735, 20.954], [5.412, 1.76, 20.099], [7.302, 8.504, 22.832], [8.906, 2.059, 20.356], [5.543, 5.741, 24.596], [8.994, 9.987, 20.905], [3.786, 0.524, 22.63], [9.054, 4.947, 21.0], [5.548, 9.615, 23.114], [5.54, 2.933, 24.642], [2.304, 6.86, 19.968], [3.799, 8.5, 22.824], [-0.0, 7.803, 20.268], [3.793, 1.784, 24.211], [1.765, 8.597, 19.196], [3.795, 3.248, 22.816], [5.324, 6.936, 20.363], [7.297, 7.033, 24.219], [0.301, 8.504, 22.822], [0.302, 5.781, 22.63], [7.29, 3.253, 22.823], [0.315, 1.071, 20.612], [0.301, 7.037, 24.213], [2.049, 9.621, 23.116], [3.802, 5.777, 22.633], [5.685, 8.582, 19.326], [7.961, 6.542, 16.972], [8.762, 9.576, 17.024], [7.293, 1.787, 24.213], [9.053, 8.183, 24.645], [2.821, 7.763, 17.544], [7.271, 10.045, 18.913], [5.04, 1.548, 15.781], [7.332, 4.49, 18.95], [7.983, 0.668, 16.932], [10.464, 0.89, 13.802], [2.844, 8.244, 14.85], [1.262, 1.308, 17.56], [8.147, 1.313, 15.3], [6.926, 7.379, 11.626], [3.818, 9.365, 19.239], [2.136, 1.764, 20.922], [7.151, 6.026, 12.843], [1.856, 10.279, 14.335], [5.788, 2.222, 14.394], [10.265, 5.18, 18.711], [0.63, 8.346, 13.476], [9.966, 2.752, 15.06], [2.886, 6.932, 16.019], [5.657, 7.685, 17.471], [5.129, 7.415, 11.9], [9.352, 4.151, 16.628], [6.388, 6.677, 16.112], [7.702, 7.524, 19.628], [2.835, 1.151, 18.413], [1.409, 5.919, 15.99], [6.6, 7.817, 14.867], [4.937, 2.817, 17.039], [6.111, 0.237, 16.492], [4.448, 6.041, 15.836], [0.372, 10.307, 18.99]]}, "run_times": ["melt and quench of 2 cells with the learned potential PET-MAD, 64 runs (173 atoms): 2,105 to 6,368 s each on 4 vCPUs (AMD EPYC, Intel Xeon).", "r²SCAN relaxation, 128 runs (173 atoms): 142 to 796 s each on 16 vCPUs (AMD EPYC, Intel Xeon).", "HSE06 single point, 4 runs (173 atoms): 520 to 941 s each on 16 vCPUs (AMD EPYC, Intel Xeon)."]}